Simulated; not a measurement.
{"formula": "Li4TaO5", "space_group": "I4/m", "property": "surface energy and work function", "of": {"face": "(1 0 1)", "terminations": ["half a plane of Li, with O at 0.27 Å beneath it as cut", "half a plane of Li, with O at 0.49 Å beneath it as cut"]}, "method": {"name": "r²SCAN on a slab", "program": "dft", "known_error": "In our r²SCAN tests on four faces of Fe and Ni, work functions were 0.25 to 1.0 eV too low, and Fe's mean surface energy matched measurement; other magnets' are untested."}, "notes": ["The slab was started in the crystal's magnetic order, and no other was tried at the face.", "The surface stress is rough: in our test on one face of a metal, it went from 0.8 to 1.9 N/m with the mesh and the thickness.", "The cut leaves half of one plane on each side, and a face that ends in a whole plane can have very different values.", "The cut breaks 30.8 Li–O (2.03 to 2.34 Å) and 3.9 Ta–O (2.04 Å) bonds per nm², for the two new faces together.", "The slab's two sides differ, so its energy and stress are their means, and any pair of numbers is in the order of the terminations.", "The slab is bare and stoichiometric. A learned potential (PET-OMat) chose its cut and starting positions, from which r²SCAN relaxed it, with its middle held. A reconstruction may have been missed, and no other thickness was tried.", "The values leave out spin–orbit coupling.", "The remaining notes are on the crystal's structure and ground state.", "r²SCAN can give a metal moments that are too large, or that the real one lacks, and can choose the wrong order."], "caution": "Some of these results are doubtful; see the notes after them.", "structure": {"cell": {"a": 6.656, "c": 4.074}, "sites": [["Li", "8h", 0.1875, 0.4229, 0], ["Ta", "2a", 0, 0, 0], ["O", "2b", 0, 0, 0.5], ["O", "8h", 0.0838, 0.7176, 0]], "relaxed_in": "r²SCAN", "starting_structure": "a calculated one from the Alexandria database", "slab": {"atoms": 60, "thickness_A": 10.4, "surface_cell": {"a": 6.66, "b": 7.8, "gamma": 90.0}}}, "values": {"mean_surface_energy_J_per_m2": 0.91, "work_function_eV": [5.7, 5.92], "mean_tensile_surface_stress_averaged_over_directions_N_per_m": -0.2, "outer_atoms_move_out_from_slab_middle_A": [{"Li": -0.14}, {"Li": -0.15}]}, "ground_state": {"method": "r²SCAN", "program": "dft", "energy_above_hull_meV_per_atom": 110, "magnetic_order": "ferromagnetic"}, "notes_on_the_results": {"notes": ["Relaxing forms new Li–O bonds of 1.92 Å in place of severed ones.", "It moves O atoms by up to 1.9 Å, so the values are of a face that has rearranged, and may no longer end as it was cut.", "Relaxed in a learned potential, the crystal itself gains a little by distorting, which may have lowered this surface energy by up to 0.05 J/m².", "Another cut of this face gives 0.89 J/m², as the mean of its two sides.", "The remaining notes are on the crystal's structure and ground state.", "The crystal's carriers and moments are those of holes in its anions' p bands. A functional without exact exchange spreads such holes too far, and so can a hybrid on the same symmetric structure. A real crystal would probably trap them, on single anions or in bonds between two, and not be a magnetic metal."]}, "run_times": {"this_property": ["The learned potential PET-OMat, first guess at the structure, which DFT may not use (10 atoms): 8 s on 4 vCPUs (Intel Xeon).", "The learned potential PET-OMat, screening and relaxations of candidate slabs, 3 runs (at most 96 atoms): from 83 s (1 face) to 4.8 min (14 faces) on 16 vCPUs, summing to 8.3 min.", "r²SCAN relaxation in a fixed cell, 4 runs (spin-polarised, cell with vacuum): from 26 s (30 atoms, 81 k-points, 7 steps) to 7.3 min (60 atoms, 30 k-points, 18 steps) on 16 vCPUs, summing to 14 min.", "r²SCAN single point (30 atoms, 196 k-points, spin-polarised, cell with vacuum): 4 s on one H100 GPU.", "r²SCAN single point, 5 runs (spin-polarised): from 19 s (10 atoms, 2,299 k-points) to 4.4 min (60 atoms, 63 k-points, cell with vacuum) on 16 vCPUs, summing to 8.8 min.", "r²SCAN single point, 2 runs (10 atoms, spin-polarised): 53 s (14×14×14 k-mesh) and 2.7 min (2,520 k-points) on 4 vCPUs (Intel Xeon 6975P-C).", "Together these used 8.6 vCPU-hours and 4 s of an H100.", "These runs were for 4 cuts of its faces together."]}}